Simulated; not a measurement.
{"formula": "K4Y3USe8", "space_group": "R-3m", "property": "Bader charges", "method": {"name": "r²SCAN+rVV10, with Bader's analysis of the density", "program": "our DFT code", "known_error": "In our tests on over 100 crystals, our DFT code's and VASP's mean charges of an element differed by 0.01 e in the median, and by about 0.3 e at most, in perchlorates, where our DFT code's match a calculation with all the electrons."}, "notes": ["A Bader charge is not an oxidation state: in a salt it's usually smaller, and in an alloy it also counts how the atoms share the space.", "Our own script averages the atoms' charges, and gives any maximum of the density on a bond between two like atoms of a non-metal or metalloid to those atoms.", "The values leave out spin–orbit coupling.", "The remaining notes are on the crystal's structure and ground state.", "A partly filled 5f shell has several states in r²SCAN, and a calculation can end in one that is up to 0.1 eV per atom above the lowest, with another gap and another ranking of the magnetic orders.", "The ground state's moments on uranium are the spins alone, without the orbital moments that spin–orbit coupling brings. The real moments on uranium, and their order, may be quite different, or they may vanish.", "r²SCAN puts the filled 5f levels of uranium too high and the empty ones too low, so the real gap may be much wider than r²SCAN's.", "The ground state's two gaps alone don't show whether spin–orbit coupling has inverted the bands.", "With spin–orbit coupling a gap in r²SCAN+rVV10 is usually too narrow, unless the bands are inverted, so it needn't be nearer the real one than the gap without.", "r²SCAN+rVV10 can choose the wrong magnetic order, or give one to a crystal that really has none."], "caution": "The crystal's structure or ground state is in some doubt; see the notes after the results.", "values": {"mean_charges_e": {"K": 0.8, "Y": 1.97, "U": 1.86, "Se": -1.37}, "mean_basin_volumes_Å3": {"K": 21.2, "Y": 15.5, "U": 22.4, "Se": 38.8}}, "structure": {"cell": {"a": 8.416, "c": 22.697}, "sites": [["K", "3a", 0, 0, 0], ["K", "9e", 0.5, 0, 0], ["Y", "9d", 0.5, 0, 0.5], ["U", "3b", 0, 0, 0.5], ["Se", "6c", 0, 0, 0.2358], ["Se", "18h", 0.1637, 0.8363, 0.0966]], "relaxed_in": "r²SCAN+rVV10", "starting_structure": "a calculated one from the Alexandria database"}, "ground_state": {"method": "r²SCAN+rVV10", "program": "our DFT code", "energy_above_hull_meV_per_atom": 6, "magnetic_order": "ferromagnetic", "kind_of_order_is_decided_in_this_method": false}, "notes_on_the_results": {"notes": ["The remaining notes are on the crystal's structure and ground state.", "The magnetic order is undecided, since the lowest states are too close to rank with confidence. The spins lie 8.4 Å or more apart and hardly couple, so they would be paramagnetic at all but the lowest temperatures.", "The gap depends on the order: in r²SCAN+rVV10 and on the same k-points, another state, with opposed spins and no net moment, has a gap that is 0.07 eV wider."]}, "run_times": {"this_property": ["Our DFT code, r²SCAN+rVV10 single point with Bader charges (16 atoms, 98 k-points, spin-polarised): 51 s on 16 vCPUs (Intel Xeon)."]}}